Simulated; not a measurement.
{"series": "on several surfaces: first Si₂Cl₆ binds at X–H and loses Cl as HCl; and in this step the grafted group loses Cl as HCl to another X–H", "what_changes": "the surface", "about": "These values are gathered from the members' own records, and the series may have further members that aren't given here. A pair of members is compared in the methods that have both. The methods disagree on it if two put it in opposite orders, each by more than any stated margin, and it's otherwise too close to tell if one is within that margin. Signs are counted likewise. A percentage is null where the mean size is within the margin. Agreement between methods doesn't show that they're right.", "quantities": [{"quantity": "the largest rise on the whole way from the reactants to the products, any desorption included, in eV", "methods_and_checks": ["Plane-wave PAW DFT on slabs in VASP 6.6.1, with no zero-point terms. A learned potential proposed the structures, r²SCAN+rVV10 converged them, and any other method is a single point on those. This sort of step missed our check against measurements. Against 4 measured apparent activation energies, of silanes with silica's OH and of water with Al–CH₃, with zero-point terms added, r²SCAN+rVV10 was off by 0.27 eV on average (31% of their mean size), and too low in 2. On the same structures the error was 0.26 eV (30%) in HSE06-D3(BJ), 0.28 eV (33%) in rev-vdW-DF2, 0.48 eV (56%) in RPBE. Of 5 differences over 0.3 eV between those cases, r²SCAN+rVV10 had the right sign in 3, and was off by 0.45 eV (55%) on average. One reference was measured in supercritical CO₂, and one is our slope through two measured rates. No barrier of a metal precursor, or on a nitride, was checked. As a rough test of energies, one molecule's ligand exchanges in r²SCAN+rVV10 released this share of a whole cycle's measured heat, which includes the film's condensation: 72% for Al₂O₃. These checks, and any counts of repeated searches, are from calculations in our DFT code, another code. On our DFT code's structures for 81 cases, VASP's barriers and energies differed from that code's by a mean 0.016 eV in r²SCAN+rVV10 (1.4% of their mean size), by 0.009 eV or less in HSE06-D3(BJ) and RPBE (under 1%), and by 0.031 eV in rev-vdW-DF2 (3%). In the 38 quickest of 64 cases that were repeated whole, r²SCAN+rVV10's values differed by a median 0.013 eV (1%). But three of those searches ended with another path or site, and had values up to fourfold, or 1.5 eV, apart. RPBE has no dispersion term, so can put a state that dispersion binds, as it does a large adsorbed molecule, far too high. The methods' agreement is therefore also counted without it."], "members": [{"member": "hydroxylated monoclinic HfO₂(-111), with 2.3 terminal OH and 2.3 bridging OH per nm²", "note": "Its own record lists a doubt. A ligand on its prepared surface had gained or lost an atom.", "r²SCAN+rVV10": 1.31, "HSE06-D3(BJ)": 1.34, "rev-vdW-DF2": 1.16, "RPBE": 0.96}, {"member": "hydroxylated monoclinic HfO₂(001), with 7.6 bridging OH per nm²", "note": "Its own record lists a doubt. Its largest rise ends at a product far above its lowest.", "r²SCAN+rVV10": 2.2, "HSE06-D3(BJ)": 2.22, "rev-vdW-DF2": 1.96, "RPBE": 1.37}], "agreement": {"margin": 0.03, "all methods but RPBE": {"on_each_member's_sign": {"agree": 2, "disagree": 0}, "on_each_pair's_order": {"agree": 1, "disagree": 0}}, "all methods": {"on_each_member's_sign": {"agree": 2, "disagree": 0}, "on_each_pair's_order": {"agree": 1, "disagree": 0}}, "HSE06-D3(BJ) against r²SCAN+rVV10": {"on_each_member's_sign": {"agree": 2, "disagree": 0}, "on_each_pair's_order": {"agree": 1, "disagree": 0}, "mean_difference": 0.025, "mean_absolute_difference_as_percent_of_the_mean_size": 1.4, "mean_absolute_difference_in_changes_between_members_as_percent_of_their_mean_size": 1.1}, "rev-vdW-DF2 against r²SCAN+rVV10": {"on_each_member's_sign": {"agree": 2, "disagree": 0}, "on_each_pair's_order": {"agree": 1, "disagree": 0}, "mean_difference": -0.195, "mean_absolute_difference_as_percent_of_the_mean_size": 11.1, "mean_absolute_difference_in_changes_between_members_as_percent_of_their_mean_size": 10.1}, "RPBE against r²SCAN+rVV10": {"on_each_member's_sign": {"agree": 2, "disagree": 0}, "on_each_pair's_order": {"agree": 1, "disagree": 0}, "mean_difference": -0.59, "mean_absolute_difference_as_percent_of_the_mean_size": 33.6, "mean_absolute_difference_in_changes_between_members_as_percent_of_their_mean_size": 53.9}}}, {"quantity": "the reaction energy, in eV", "methods_and_checks": ["Plane-wave PAW DFT on slabs in VASP 6.6.1, with no zero-point terms. A learned potential proposed the structures, r²SCAN+rVV10 converged them, and any other method is a single point on those. This sort of step missed our check against measurements. Against 4 measured apparent activation energies, of silanes with silica's OH and of water with Al–CH₃, with zero-point terms added, r²SCAN+rVV10 was off by 0.27 eV on average (31% of their mean size), and too low in 2. On the same structures the error was 0.26 eV (30%) in HSE06-D3(BJ), 0.28 eV (33%) in rev-vdW-DF2, 0.48 eV (56%) in RPBE. Of 5 differences over 0.3 eV between those cases, r²SCAN+rVV10 had the right sign in 3, and was off by 0.45 eV (55%) on average. One reference was measured in supercritical CO₂, and one is our slope through two measured rates. No barrier of a metal precursor, or on a nitride, was checked. As a rough test of energies, one molecule's ligand exchanges in r²SCAN+rVV10 released this share of a whole cycle's measured heat, which includes the film's condensation: 72% for Al₂O₃. These checks, and any counts of repeated searches, are from calculations in our DFT code, another code. On our DFT code's structures for 81 cases, VASP's barriers and energies differed from that code's by a mean 0.016 eV in r²SCAN+rVV10 (1.4% of their mean size), by 0.009 eV or less in HSE06-D3(BJ) and RPBE (under 1%), and by 0.031 eV in rev-vdW-DF2 (3%). In the 38 quickest of 64 cases that were repeated whole, r²SCAN+rVV10's values differed by a median 0.013 eV (1%). But three of those searches ended with another path or site, and had values up to fourfold, or 1.5 eV, apart. RPBE has no dispersion term, so can put a state that dispersion binds, as it does a large adsorbed molecule, far too high. The methods' agreement is therefore also counted without it."], "members": [{"member": "hydroxylated monoclinic HfO₂(-111), with 2.3 terminal OH and 2.3 bridging OH per nm²", "note": "Its own record lists a doubt. A ligand on its prepared surface had gained or lost an atom.", "r²SCAN+rVV10": 0.84, "HSE06-D3(BJ)": 0.79, "rev-vdW-DF2": 0.84, "RPBE": 0.57}, {"member": "hydroxylated monoclinic HfO₂(001), with 7.6 bridging OH per nm²", "note": "Its own record lists a doubt. Its largest rise ends at a product far above its lowest.", "r²SCAN+rVV10": 0.77, "HSE06-D3(BJ)": 0.74, "rev-vdW-DF2": 0.71, "RPBE": -0.17}], "agreement": {"margin": 0.03, "all methods but RPBE": {"on_each_member's_sign": {"agree": 2, "disagree": 0}, "on_each_pair's_order": {"agree": 1, "disagree": 0}}, "all methods": {"on_each_member's_sign": {"agree": 1, "disagree": 1}, "on_each_pair's_order": {"agree": 1, "disagree": 0}}, "HSE06-D3(BJ) against r²SCAN+rVV10": {"on_each_member's_sign": {"agree": 2, "disagree": 0}, "on_each_pair's_order": {"agree": 1, "disagree": 0}, "mean_difference": -0.04, "mean_absolute_difference_as_percent_of_the_mean_size": 5.0, "mean_absolute_difference_in_changes_between_members_as_percent_of_their_mean_size": 28.6}, "rev-vdW-DF2 against r²SCAN+rVV10": {"on_each_member's_sign": {"agree": 2, "disagree": 0}, "on_each_pair's_order": {"agree": 1, "disagree": 0}, "mean_difference": -0.03, "mean_absolute_difference_as_percent_of_the_mean_size": 3.7, "mean_absolute_difference_in_changes_between_members_as_percent_of_their_mean_size": 85.7}, "RPBE against r²SCAN+rVV10": {"on_each_member's_sign": {"agree": 1, "disagree": 1}, "on_each_pair's_order": {"agree": 1, "disagree": 0}, "mean_difference": -0.605, "mean_absolute_difference_as_percent_of_the_mean_size": 75.2, "mean_absolute_difference_in_changes_between_members_as_percent_of_their_mean_size": 957.1}}}]}